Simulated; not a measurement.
{"formula": "Pd6Cu5Zn", "space_group": "Cmmm", "property": "plasma frequency and Fermi velocity", "method": {"name": "r²SCAN", "program": "The DFT code and BoltzTraP2 26.3.1", "known_error": "In our tests on 28 metals, its plasma frequencies missed the measured ones by 13% in the median and were mostly too high, most of all in the magnets Fe and FeSn, at 1.7 and 2.6 times the measured."}, "notes": ["BoltzTraP2 interpolated the bands from 1530 irreducible k-points. The sums over the Fermi surface are at 300 K, without spin–orbit coupling. The plasma frequency is Drude's, unscreened. All electrons are taken to have one mean free path λ, which isn't calculated. Correlations that make electrons heavier are left out."], "structure": {"cell": {"a": 4.223, "b": 12.67, "c": 5.972}, "sites": [["Pd", "4k", 0, 0, 0.2508], ["Pd", "8n", 0, 0.3335, 0.2495], ["Cu", "2b", 0.5, 0, 0], ["Cu", "4i", 0, 0.1663, 0], ["Cu", "4j", 0, 0.1685, 0.5], ["Zn", "2c", 0.5, 0, 0.5]], "relaxed_in": "r²SCAN", "starting_structure": "a calculated one from the Open Quantum Materials Database"}, "values": {"plasma_frequency_eV": 5.74, "rms_fermi_velocity_1e5_m_per_s": 8.71, "resistivity_times_mean_free_path_1e-16_ohm_m2": 13.2, "lowest_plasma_frequency_eV": 5.7, "highest_plasma_frequency_eV": 5.78, "resistivity_times_mean_free_path_along_best_axis_1e-16_ohm_m2": 12.9, "resistivity_times_mean_free_path_along_worst_axis_1e-16_ohm_m2": 13.4}, "ground_state": {"method": "r²SCAN", "program": "dft", "energy_above_hull_meV_per_atom": 0, "magnetic_order": "none"}, "notes_on_the_results": {"notes": ["The plasma frequency is 5.78 eV along c, 5.74 along a and 5.70 along b, with a root mean square of 5.74. On their own k-mesh, these sums have 0.22 states per eV and atom at the Fermi level.", "The resistivity times λ is 12.9 × 10⁻¹⁶ Ω m² along c, 13.4 along b and 13.4 along a, with a harmonic mean of 13.2."]}, "run_times": {"this_property": ["r²SCAN single point with band energies, 9 runs (12 atoms, 270 k-points): from 12 s (bands at 99 k-points) to 24 s (bands at 320 k-points) on 16 vCPUs (AMD EPYC), summing to 2.9 min.", "BoltzTraP2, band interpolation and Boltzmann transport, 4 runs (12 atoms, 10 bands): from 19 s (99 irreducible k-points) to 36 s (1,530 irreducible k-points) on 4 vCPUs (AMD EPYC), summing to 96 s.", "Together these used 52 vCPU-minutes."]}}